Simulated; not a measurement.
{"formula": "YScO2(O2)", "space_group": "Cm", "property": "point defect", "of": {"defect": "N on O's site", "site": ["O", "2a", 0.7762, 0, 0.6639]}, "method": {"name": "r²SCAN supercell at one k-point, searched from several starting structures in PBEsol, corrected for its size, and set against HSE06's band edges", "program": "VASP 6.6.1, with our DFT code for the band edges and the permittivity, and pydefect 0.10.1 for the correction", "known_error": "Twenty-four acceptors' levels were 0.26 eV from measured ones on average, and mostly too deep; formation energies were 0.5 eV off for Schottky and Frenkel pairs, nearly all in halides, and a like calculation of neutral oxygen vacancies was 0.8 eV off."}, "notes": ["Each charge's spin was chosen at a k-point that splits degenerate levels, and in PBEsol unless another came close there, so a higher one may be the true one. Only the nearest neighbours are listed, so longer bonds may be left out. HSE06 often makes so wide a gap too narrow, by a few tenths of an eV or, in the widest, by over 2 eV, so levels may lie further from one edge or both than is given, and one just inside the true gap may be missed. The edges' error also passes into the formation energies of charged states, and of those with a shallow or localised carrier.", "The remaining notes are on the crystal's structure and ground state.", "The gap in r²SCAN is typically 20 to 30% too narrow, by our tests."], "caution": "Some of these results are doubtful; see the notes after them.", "structure": {"cell": {"a": 6.687, "b": 3.558, "c": 5.945, "beta": 96.06}, "sites": [["Y", "2a", 0, 0, 0], ["Sc", "2a", 0.3608, 0, 0.4551], ["O", "2a", 0.038, 0, 0.3874], ["O", "2a", 0.3278, 0, 0.0969], ["O", "2a", 0.5855, 0, 0.7637], ["O", "2a", 0.7762, 0, 0.6639]], "relaxed_in": "r²SCAN", "starting_structure": "a calculated one from the Alexandria database"}, "values": {"host_band_gap_eV": 5.45, "stable_charges": [1, 0, -1], "transition_levels": [{"charges": "+1/0", "above_valence_band_eV": 2.03, "below_conduction_band_eV": 3.42}, {"charges": "0/-1", "above_valence_band_eV": 2.49, "below_conduction_band_eV": 2.96}], "formation_energy_with_fermi_level_at_valence_band_top_eV": {"+1": 2.34, "0": 4.37, "-1": 6.86}, "formation_energy_with_fermi_level_in_mid_gap_eV": 4.13, "growth_for_these_energies": {"chemical_potentials_from_elements_at_0_K_eV": {"N": -1.28, "O": 0.0}, "in_equilibrium_with": ["the phases into which the crystal would decompose, in its place", "solid Sc₂O₃ from the Materials Project", "solid Y₃ScO₆ (structure by analogy)", "solid YO(NO₃) from the Materials Project"]}, "unpaired_electrons": {"+1": 2, "0": 1, "-1": 0}, "capture_of_a_carrier": {"charge_before": 0, "captures": "electron", "zero_phonon_line_eV": 2.96, "relaxation_energy_eV": 1.09, "mean_phonon_energy_meV": 79, "huang_rhys_factor": 13.9, "classical_barrier_to_nonradiative_capture_eV": 0.79, "emission_peak_if_radiative_eV": 1.86, "emission_width_at_300_K_eV": 0.73}}, "ground_state": {"method": "r²SCAN", "program": "our DFT code", "energy_above_hull_meV_per_atom": 76, "magnetic_order": "none"}, "notes_on_the_results": {"notes": ["Charges from +1 to −1 were calculated, in a supercell of 78 atoms whose images lie 9.8 Å apart. There, at one mean-value k-point, away from Γ, VASP relaxed twelve defect structures with PBEsol, and then, with r²SCAN, the best at each charge that the defect held. A relaxation stops, often at its first step in the second functional, once it is predicted to gain under 4 meV more in the first or 8 meV in the second, and that gain is counted. One that runs out of steps may have up to 50 meV left. The size correction (after Kumagai and Oba) uses a static permittivity of 11.9 to 13.9 by axis. Of three sites it is on the one that is lowest at a charge of −1, by 0.13 and 1.71 eV in PBEsol. Its other charges were started only there, and on another site its levels may differ. Of the four sites that O has, only three were calculated.", "Aligned by the mean electrostatic potential, HSE06's valence-band top lies 0.82 eV below r²SCAN's, and its conduction-band bottom 0.52 eV above r²SCAN's, whose gap is 4.11 eV with the supercell's settings. Unless it is said below, a deep level stays put while those edges move, so its depth changes by that edge's shift.", "At a charge of −1, it has 1 O at 1.48 Å, where O had 1 O at 1.46 Å. At a charge of 0, with one unpaired electron and 59% of the atoms' spin on one N, it has 1 O at 1.37 Å, where O had 1 O at 1.46 Å. At a charge of +1, with two unpaired electrons and 83% of the atoms' spin on one N and one O, it has 1 O at 1.27 Å, where O had 1 O at 1.46 Å.", "By these energies the crystal can't form from O₂ at 1000 K and 1 bar (−1.10 eV for O), so, of the growths that its competing phases allow, the one that needs the least of that gas is taken, whether or not it is the best. These energies put the crystal 71 meV per atom above its competing phases of other formulas, so it is taken as level with them, which narrows the chemical potentials' range or fixes them.", "At a charge of 0 the defect can capture an electron from the conduction-band bottom, which frees 2.96 eV. The atoms then move, by 1.9 amu^½ Å in mass-weighted distance, and give 1.09 eV to phonons, so the emission peaks at 1.86 eV. Of that relaxation, 0.33 eV is the correction for the cell's size, mostly for the ions' polarisation beyond it. The motion and its forces are only those within the cell. By the forces that set off that motion, the phonons' mean energy is 79 meV, and so the Huang–Rhys factor is 14. That makes the band 0.69 eV wide at half its height in the cold, and 0.73 eV at 300 K. The two states' parabolas cross 0.79 eV up, which is the classical barrier to capture without light. Any error in HSE06's gap passes into these energies. Stiff modes rule the phonons' mean energy, so the Huang–Rhys factor is a lower bound. The electron is taken from its band's edge, though by this method it first traps itself in this crystal, by 2.49 eV, which would lower the zero-phonon line by as much. In our tests in GaN, this method's emission peaks were 0.15 to 0.9 eV too low.", "No growth is in equilibrium with so unstable a crystal. Its own atoms' chemical potentials are on average 0.07 eV higher than those that are used, and one element's may be many times that, which would shift the formation energies, but not the levels."]}, "run_times": {"this_property": ["Our DFT code, r²SCAN single point (6 atoms, 128 k-points): 7 s on 4 vCPUs (Intel Xeon 6975P-C).", "Our DFT code, HSE06 single point with band energies (6 atoms, 100 k-points, bands at 5 k-points): 29 s on 16 vCPUs (AMD EPYC).", "Our DFT code, r²SCAN single point with band energies (6 atoms, 288 k-points, bands at 4 k-points): 7 s on 4 vCPUs (AMD EPYC).", "Our DFT code, r²SCAN DFPT Γ-point phonons, permittivity and Born charges with their ground state (6 atoms, 128 k-points, further k-points of its own for the field's response): 10 s on 16 vCPUs (AMD EPYC).", "pydefect, finite-size charge corrections, 13 runs: 2 to 3 s each on 4 vCPUs, summing to 29 s.", "Its runs, timed or not, include those on the perfect crystal, and any on an element, but not those behind its hull of competing phases."]}}